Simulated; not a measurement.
{"film": "amorphous In–Ga oxide (In:Ga = 1:2)", "defect": "one H in an oxygen vacancy", "method": "Plane-wave PAW DFT in VASP 6.6.1, with the potentials In_d, Ga_d_GW, Zn, O and H, at 450 eV, in a periodic amorphous cell of about 72 metal atoms, made self-consistent at the one k-point (¼, ¼, ¼). Each run begins with a rough one in PBEsol, which in a charged cell gives a BRMIX warning, as it starts from neutral atoms. Every run is a single point at a structure that r²SCAN relaxed in our DFT code, in a cell that a learned potential had quenched. A defect's structure is a minimum from a search about one site. It needn't be the lowest there, nor its charge the stable one. The cell has one defect for about 100 O, and a uniform background cancels any charge. Its O are matched to the perfect film's by the least movement, which also names any vacant site, and a distance from the defect is from the nearest of that site and its H. r²SCAN and LAK are meta-GGAs, and HSE06 is a screened hybrid. A shift is a core electron's binding energy, as XPS sees it, less its element's mean in the perfect cell. An initial-state shift has no hole, and is that of the depth of r²SCAN's 1s level, for the metals too. A shift with the hole comes from the cost in total energy of taking an electron from one atom's O 1s, In 3d, Ga 2p or Zn 2p shell and out of the cell, while the valence electrons relax, without spin, and the atoms and the other core electrons are held. That cost less the 1s level's depth is set against its mean over eight O, or two atoms of that metal, drawn at random from the perfect cell, and the difference is added to the initial-state shift. A defect's cell is aligned with the perfect one on the levels of the half of the atoms that lie furthest from the defect. The atoms described are any hydroxyl's O, the nearest metal to any H on metal and, where electrons are trapped, the nearby metal or pair of metals whose spheres gain most s electrons in r²SCAN. Beside an H, those must also match the metals that hold the electrons in our DFT code. If that leaves no O or no metal, the most changed one is added, which is that within 4 Å whose 1s level the defect moves most, up or down. In, Ga and Zn count as bonded to O within 2.65, 2.35 and 2.5 Å, and to H within 2.45, 2.2 and 2.25, and H to O within 1.3.", "film's_making": "The film is modelled by 8 cubic, periodic and stoichiometric cells of 180 atoms, with no surface and no hydrogen of their own. A learned potential cooled each from a melt, at 10 K/ps from 1,900 to 700 K, at no pressure. r²SCAN relaxed the cells to zero pressure, though a cube keeps a shear stress of about 1 GPa, and aged them: it put a vacancy (neutral, and +2) or a proton at each O, or a hydride beside each metal atom, relaxed, undid that and relaxed again, and kept any form that was over 0.04 eV lower with no O–O or metal–metal bond. A wider search can still find lower ones. A sputtered or ALD film isn't made so, and its structure may differ.", "known_errors": "An initial-state shift can have the wrong sign beside a defect: in our first 450 or so defects, r²SCAN's hole added 0.4 to 1.0 eV at a hydroxyl, and took 0.3 to 1.0 eV from a metal with trapped electrons, 0.2 ± 0.1 from a hydride's metal and 0.1 ± 0.2 from an O beside a vacancy. Beside a charged defect that was alone, with no free carriers, the shifts would be roughly 0.2 eV higher for each positive charge and lower for each negative one, which can be 100% of them, and that isn't added. The few drawn atoms leave the zero of the shifts with a hole unsure by about 0.04 eV, or 8% of a shift of 0.5 eV. In five defects' cells, a cutoff of 600 eV or four k-points moved r²SCAN's shifts by at most 0.01 eV, or 2% of their mean size. Between gases, such shifts were within about 5% of those of PySCF with all electrons, though each metal had only two or three gases. No larger cell was tried, and no second code has repeated a film.", "lab_check": "Against hydroxyls' measured O 1s shifts in eight crystalline hydroxides and oxyhydroxides, r²SCAN's were 14% (0.16 eV) off on average, mostly too small, which passes our bar of 25%. LAK's and HSE06's were 12% off. In amorphous InGaZnO₄, ZnGa₂O₄ and ZnAl₂O₄, seven separations of O 1s from a metal's line, less the same in that metal's own oxide, were 92% (0.23 eV) off in r²SCAN, which misses that bar, though the sources themselves scatter by 0.1 to 0.3 eV. The shifts of metal–metal bonds in GaSe and InSe had the right sign and were 33% too small, but are too few for a test. No shift at a vacancy or a hydride was checked.", "series": "XPS shifts: single H atoms in oxygen vacancies in amorphous In–Ga oxide (In:Ga = 1:2)", "cell": {"name": "cell 3, site 99", "atoms_with_no_defect": "In24 Ga48 O108", "side_Å": 12.97, "film's_density_g/cm³": 5.82}, "charge": "−1", "hydrogen_is": "H on metal", "metals_about_the_vacant_site_in_the_perfect_film": "Ga3", "atoms_within_4_Å_of_the_defect_or_described_below,_by_their_numbers_in_this_cell,_xyz_in_Å": "the vacant site: -0.35 0.66 -0.52; H 179: 0.00 0.00 0.00; O 72: -1.48 1.57 -0.94; Ga 62: 0.81 -0.89 -0.94; Ga 30: -0.02 2.63 -0.53; O 173: -1.71 0.49 1.86; O 75: 1.93 0.69 1.60; Ga 59: -2.76 1.12 0.39; O 132: 1.24 -2.52 -0.15; O 138: 2.46 -0.07 -1.38; O 78: -0.09 -1.44 -2.48; O 152: 1.83 2.64 -0.36; In 3: 0.13 1.68 2.45; O 109: -1.82 -2.38 -0.35; O 168: -0.44 3.18 1.14; Ga 61: 2.89 1.10 0.03; O 156: -0.13 3.55 -2.12; In 7: -2.12 2.65 -2.62; O 136: -0.96 1.42 -3.82; In 19: -0.56 -3.31 0.98; O 139: -3.71 -0.36 -0.37; Ga 58: -1.86 -2.19 -2.21; Ga 45: -2.04 -1.00 2.88; O 150: -0.81 -2.38 2.83; O 175: 0.61 0.17 3.78; Ga 32: 2.33 -0.29 3.15; In 8: -3.87 3.56 0.43", "about_this_form": ["A wider search in r²SCAN has since found a lower form at this site and charge.", "Its H is bonded as at charge +1, and metals nearby trap the two further electrons. Except in Ga-rich films with no In, such forms nearly always lie over their site's form at +1 in HSE06, even with the Fermi level at the conduction edge."], "atoms": [{"line": "O 1s of atom 156", "is": "the most changed O within 4 Å", "neighbours_(and_how_many_O_each_metal_has)": "Ga at 1.78 Å (4 O), Ga at 1.84 Å (4 O), In at 2.25 Å (6 O)", "from_the_defect_Å": 3.31, "in_the_perfect_film": "Ga at 1.81 Å (4 O), Ga at 1.83 Å (4 O), In at 2.21 Å (5 O)", "moved_from_there_Å": 0.16, "initial-state_shift_in_r²SCAN_eV": 0.04, "of_which_the_change_from_the_perfect_film_eV": -0.41, "shift_with_the_hole_eV": {"r²SCAN": 0.24, "LAK": 0.26, "HSE06": 0.24}}, {"line": "Ga 2p of atom 62", "is": "the nearest metal to an H on metal", "neighbours": "O at 1.86, 1.87 and 1.89 Å; H at 1.52 Å; nearest metal Ga at 3.03 Å", "from_the_defect_Å": 1.52, "in_the_perfect_film": "O at 1.85, 1.85, 1.85 and 1.88 Å; nearest metal Ga at 3.08 Å", "moved_from_there_Å": 0.15, "initial-state_shift_in_r²SCAN_eV": -0.47, "of_which_the_change_from_the_perfect_film_eV": -0.53, "shift_with_the_hole_eV": {"r²SCAN": -0.46, "LAK": -0.51, "HSE06": -0.51}}, {"line": "In 3d of atom 8", "is": "a metal with a share of the trapped electrons", "neighbours": "O at 2.14, 2.15, 2.18 and 2.32 Å; nearest metal Ga at 2.68 Å", "from_the_defect_Å": 4.67, "in_the_perfect_film": "O at 2.02, 2.07, 2.15, 2.22 and 2.22 Å; nearest metal Ga at 3.16 Å", "moved_from_there_Å": 0.27, "s_electrons_gained_in_r²SCAN": 0.13, "initial-state_shift_in_r²SCAN_eV": -0.17, "of_which_the_change_from_the_perfect_film_eV": 0.1, "shift_with_the_hole_eV": {"r²SCAN": -0.66, "LAK": -0.69, "HSE06": -0.74}}, {"line": "Ga 2p of atom 59", "is": "a metal with a share of the trapped electrons", "neighbours": "O at 1.90, 1.91 and 1.92 Å; nearest metal In at 2.68 Å", "from_the_defect_Å": 2.62, "in_the_perfect_film": "O at 1.83, 1.85, 1.87 and 1.95 Å; nearest metal Ga at 3.04 Å", "moved_from_there_Å": 0.77, "s_electrons_gained_in_r²SCAN": 0.11, "initial-state_shift_in_r²SCAN_eV": -0.3, "of_which_the_change_from_the_perfect_film_eV": -0.49, "shift_with_the_hole_eV": {"r²SCAN": -0.78, "LAK": -0.87, "HSE06": -0.82}}], "other_atoms_within_4_Å": {"columns": "the atom (and its neighbours), its distance from the defect in Å, its initial-state shift in r²SCAN, and the change in that from the perfect film, in eV", "rows": ["O 72 (InGa2, was In2Ga) 1.51 -0.35 -0.07", "Ga 30 (4 O) 2.00 -0.28 -0.27", "O 173 (InGa2) 2.57 -0.17 -0.37", "O 75 (InGa2) 2.60 -0.54 -0.15", "O 132 (InGa2) 2.81 -0.25 -0.30", "O 138 (Ga3) 2.82 -0.05 -0.22", "O 78 (Ga3) 2.87 0.18 -0.08", "O 152 (InGa2) 2.95 0.04 -0.20", "In 3 (6 O) 2.97 -0.17 0.05", "O 109 (InGa2) 3.02 0.23 -0.19", "O 168 (In2Ga) 3.02 -0.60 -0.02", "Ga 61 (5 O) 3.09 -0.42 -0.15", "In 7 (6 O, was 5 O) 3.40 -0.48 -0.15", "O 136 (In2Ga) 3.44 -0.74 -0.20", "In 19 (6 O) 3.50 -0.16 -0.07", "O 139 (InGa2) 3.52 -0.11 -0.41", "Ga 58 (5 O) 3.63 0.20 -0.07", "Ga 45 (4 O) 3.67 -0.06 -0.10", "O 150 (InGa2, was In2Ga2) 3.79 -0.48 -0.06", "O 175 (In2Ga) 3.83 -0.64 0.08", "Ga 32 (4 O, was 5 O) 3.93 -0.23 0.00"]}, "initial-state_shifts_in_r²SCAN_of_the_cell's_107_O": {"mean_change_from_the_perfect_film_of_the_14_within_4_Å_eV": -0.19, "greatest_eV": {"here": 1.15, "at_the_same_sites_in_the_perfect_film": 1.06}, "number_over_+0.8_eV": {"here": 1, "at_the_same_sites_in_the_perfect_film": 1}}, "rough_addition_to_the_shifts_beside_the_defect_if_it_were_alone,_with_no_background_or_free_carriers,_as_a_point_charge_in_the_film's_calculated_static_permittivity_eV": -0.21, "mean_seconds_for_one_hole_on_16_vCPUs,_with_the_last_two_starting_from_r²SCAN's_orbitals": {"the start in PBEsol": 264, "r²SCAN": 428, "LAK": 573, "HSE06": 2770}, "run_times": ["r²SCAN ground state, with core levels and field gradients, in VASP, 2 runs (180 atoms): 669 to 1,068 s each on 16 vCPUs (AMD EPYC, Intel Xeon).", "single points with a core hole in r²SCAN, then LAK, then HSE06, in VASP, 4 runs (180 atoms): 3,758 to 4,230 s each on 16 vCPUs (AMD EPYC, Intel Xeon).", "LAK ground state, with core levels and field gradients, in VASP (180 atoms): 723 s on 16 vCPUs (AMD EPYC).", "HSE06 ground state, with core levels and field gradients, in VASP (180 atoms): 3,189 s on 16 vCPUs (Intel Xeon)."]}